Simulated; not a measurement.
{"formula": "BiSbTe2S", "space_group": "R3m", "property": "quasiparticle band gap", "method": {"name": "G₀W₀ from r²SCAN, without phonons or spin–orbit coupling", "program": "dft", "known_error": "In our tests on nine simple compounds of Tl, Pb or Bi, G₀W₀ from r²SCAN was 0.7 eV too wide on average without spin–orbit coupling."}, "notes": ["Spin–orbit coupling on Bi, Sb and Te can narrow the gap by tenths of an eV or more where their p or d states form a band edge, above all a degenerate one.", "The DFT code gives the quasiparticle levels, and our own scripts extrapolate them in plane waves and k-points and interpolate them onto a denser mesh of k-points.", "The remaining notes are on the crystal's structure and ground state.", "The ground state's two gaps alone don't show whether spin–orbit coupling has inverted the bands."], "caution": "Some of these results are doubtful; see the notes after them.", "values": {"band_gap_eV": 0.68, "gap_type": "direct", "valence_top_at": "Γ", "conduction_bottom_at": "Γ", "least_direct_gap_eV": 0.68, "numerical_error_eV": 0.05, "quasiparticle_weight_at_valence_top": 0.76, "quasiparticle_weight_at_conduction_bottom": 0.78, "gap_between_the_same_states_in_r²SCAN_eV": 0.48, "gap_between_the_same_states_with_bare_exchange_eV": 4.1, "band_gap_with_spin_orbit_eV": null}, "structure": {"cell": {"a": 4.206, "c": 30.29}, "sites": [["Bi", "3a", 0, 0, 0], ["Sb", "3a", 0, 0, 0.2211], ["Te", "3a", 0, 0, 0.3928], ["Te", "3a", 0, 0, 0.8311], ["S", "3a", 0, 0, 0.6092]], "relaxed_in": "r²SCAN+rVV10", "starting_structure": "a calculated one, made by putting other elements into a structure from the Materials Project or the Crystallography Open Database and relaxing it with the learned potential PET-OMat"}, "ground_state": {"method": "r²SCAN+rVV10", "program": "dft", "energy_above_hull_meV_per_atom": 5, "band_gap_eV": 0.46, "band_gap_with_spin_orbit_eV": 0.08, "magnetic_order": "none"}, "notes_on_the_results": {"notes": ["G₀W₀ starts from r²SCAN without rVV10, whose gap on this structure is 0.48 eV.", "On 100 k-points, with the screening and the empty bands cut off at 100 eV, G₀W₀'s gap is an unconverged 0.60 eV. Extrapolating the mesh, from 50 and 100 points, changes that by 0.00 eV. Extrapolating the basis, by runs with harder PAW files and cutoffs of up to 260 eV on a coarser mesh, and by a remainder that is fitted to higher cutoffs in small cells, changes it by +0.09 eV. The numerical error is about ±0.05 eV, mostly from the basis.", "The gap with spin–orbit coupling isn't given as a value. The coupling leaves r²SCAN with a least direct gap of 0.07 eV, too narrow to rule out an inversion of the bands. Adding its shifts all the same would leave 0.27 eV, which may be far out. If the bands are inverted, the shifts go to the wrong states, and that figure is too wide by about twice r²SCAN's inverted gap.", "The remaining notes are on the crystal's structure and ground state.", "The crystal's relaxation moved far from the starting structure."]}, "run_times": {"this_property": ["G₀W₀@r²SCAN quasiparticle energies with their ground state, 5 runs (5 atoms): from 4 s (4 k-points, 385 bands, 100 eV screening cutoff) to 27 s (4 k-points, 1,514 bands, 260 eV screening cutoff) on 4 vCPUs (AMD EPYC), summing to 69 s.", "G₀W₀@r²SCAN quasiparticle energies with their ground state (5 atoms, 100 k-points, 385 bands, 100 eV screening cutoff): 43 s on 16 vCPUs (Intel Xeon).", "r²SCAN+rVV10 single point with band energies, 2 runs (5 atoms, 169 k-points): 6 s (bands at 16 k-points) and 13 s (bands at 2 k-points) on 4 vCPUs.", "r²SCAN single point, 2 runs (5 atoms): 8 s (100 k-points) and 14 s (338 k-points) on 4 vCPUs (AMD EPYC).", "r²SCAN single point with band energies, 2 runs (5 atoms, 169 k-points): 10 s (bands at 3 k-points) and 16 s (bands at 88 k-points) on 4 vCPUs (AMD EPYC).", "r²SCAN+SOC single point with band energies (5 atoms, 100 k-points, with a search for the band edges over many further k-points): 30 s on 16 vCPUs (Intel Xeon).", "r²SCAN+SOC single point with band energies (5 atoms, 100 k-points, bands at 6 k-points): 10 s on 4 vCPUs (AMD EPYC).", "r²SCAN single point with band energies, 2 runs (5 atoms): 5 s (169 k-points, bands at 2 k-points) and 5 s (100 k-points, bands at 6 k-points) on 4 vCPUs (AMD EPYC).", "Together these used 30 vCPU-minutes."]}}